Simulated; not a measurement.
{"formula": "AcPuPO2", "space_group": "Cmcm", "property": "effective masses", "method": {"name": "r²SCAN without spin–orbit coupling or phonons, as the bare bands' conductivity masses, averaged over each edge's carriers at 300 K", "program": "The DFT code and BoltzTraP2 26.3.1", "known_error": "We have no test on magnets or on f bands, whose masses depend strongly on the functional."}, "notes": ["A carrier's mass is the harmonic mean over directions.", "The distance to the next band is the least at one k-point, among the states within 0.1 eV of the edge.", "The moments are held in their order, which a real crystal may have lost at 300 K. Another order, even of nearly the same energy, can halve or double a heavy mass.", "Values are capped at 50 mₑ. A heavier mass is only rough, and the interpolation's noise can make it far too light.", "In reality an actinide's 5f bands are much changed by spin–orbit coupling and by correlation, which are left out, so the figures for any edge that is made of them are only a rough guide.", "The remaining notes are on the crystal's structure and ground state.", "A partly filled 5f shell has several states in r²SCAN, and a calculation can end in one that is up to 0.1 eV per atom above the lowest, with another gap and another ranking of the magnetic orders.", "r²SCAN puts the filled 5f levels of plutonium too high and the empty ones too low, so the real gap may be much wider than r²SCAN's, as it was by 1.5 to 2 eV in our tests of three dioxides.", "The ground state's two gaps alone don't show whether spin–orbit coupling has inverted the bands.", "With spin–orbit coupling a gap in r²SCAN is usually too narrow, unless the bands are inverted, so it needn't be nearer the real one than the gap without.", "r²SCAN can choose the wrong magnetic order, or give one to a crystal that really has none."], "caution": "Some of these results are doubtful; see the notes after them.", "structure": {"cell": {"a": 4.049, "b": 12.373, "c": 7.735}, "sites": [["Ac", "4c", 0, 0.2696, 0.25], ["Pu", "4a", 0, 0, 0], ["P", "4c", 0, 0.5403, 0.25], ["O", "8f", 0, 0.1657, 0.5566]], "relaxed_in": "r²SCAN", "starting_structure": "a calculated one from the Alexandria database"}, "values": {"electron_mass_mₑ": 0.54, "electron_masses_by_direction_mₑ": {"along a": 0.21, "along c": 1.2, "along b": "over 50"}, "electron_density_of_states_mass_mₑ": 1.8, "effective_density_of_conduction_states_at_300_K_per_cm3": 5.9e+19, "distance_to_the_next_conduction_band_of_its_spin_eV": 0.12, "hole_mass_mₑ": 0.37, "hole_masses_by_direction_mₑ": {"along a": 0.15, "along c": 0.67, "along b": 6.4}, "hole_density_of_states_mass_mₑ": 0.77, "effective_density_of_valence_states_at_300_K_per_cm3": 1.7e+19, "distance_to_the_next_valence_band_of_its_spin_eV": 0.27}, "ground_state": {"method": "r²SCAN", "program": "dft", "energy_above_hull_meV_per_atom": 23, "magnetic_order": "antiferromagnetic"}, "notes_on_the_results": {"notes": ["Spin–orbit coupling, which is left out, takes much of r²SCAN's gap, so the real masses may be far from these, and even several times lighter.", "Electrons: 0.21 mₑ along a, 1.20 along c and 76 along b, with a harmonic mean of 0.54. Their density-of-states mass, with all bands and valleys, is 1.77 mₑ. At the edge's own wavevector, the next band of its spin lies 0.27 eV higher. Among the states within 0.1 eV of the edge, that vertical distance falls to about 0.12 eV.", "The gap of these bands, 0.43 eV, is well under HSE06's, 0.85, so a light band's mass is probably too light.", "The magnetic cell is twice as large as the crystal's primitive cell. That folds the bands, so the next band can be the same one, brought from another wavevector.", "The remaining notes are on the crystal's structure and ground state.", "The ground state's moments on plutonium are the spins alone, without the orbital moments that spin–orbit coupling brings. The real moments on plutonium, and their order, may be quite different, or they may vanish."]}, "run_times": {"this_property": ["r²SCAN single point with band energies, 7 runs (20 atoms, 120 k-points, spin-polarised): from 74 s (bands at 48 k-points) to 4.7 min (bands at 320 k-points) on 16 vCPUs, summing to 20 min.", "BoltzTraP2, band interpolation and Boltzmann transport (20 atoms, 16 bands, 765 irreducible k-points): 35 s on 4 vCPUs (Intel Xeon).", "Together these used 5.4 vCPU-hours."]}}